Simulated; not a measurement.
{"formula": "BaMg3", "space_group": "Cmcm", "property": "orbital make-up of the electronic states", "method": {"name": "r²SCAN, with Löwdin's projections of the states", "program": "our DFT code", "known_error": "In our tests on 61 crystals, our DFT code and VASP agreed within 0.05 eV on a centre and 1 point on a share nine times in ten, but another choice of orbitals often changes a share by 10 to 60% of itself, and typically moves a centre by 0.1 eV, or by 0.3 for an early metal's d and 0.7 for a metal's p."}, "notes": ["Our DFT code projects the states on free atoms' orbitals, made orthogonal by Löwdin's method, and our own script averages over energy, so counts and shares are approximate.", "A shell's centre is the mean energy of the middle 80% of its filled states, over all its element's atoms, and its marks are the means around their 10% and 90% points. Its count includes its share of the bonds, so a formally empty shell has one too.", "Energies are from the Fermi level, and states are counted down to −17 eV. A shell may have gaps between its marks, so its centre is a mean and needn't be a level. Weight in a distant band can pull a mark far out, and the centre too.", "Densities of states are of both spins, and are converged to about 5%, except beside narrow peaks and in dips. Those at the Fermi level are averaged over about 0.1 eV, so beside a steep edge they take in its tail.", "The empty d shell of Ba is projected on for the shares, and not for the counts.", "The d shell of Ba is wide enough to take in part of the neighbours' states, so its weight at the Fermi level can be too high.", "These states are calculated without spin–orbit coupling, which would split Ba 5p."], "caution": "Some of these results are doubtful; see the notes after them.", "structure": {"cell": {"a": 5.299, "b": 11.762, "c": 8.357}, "sites": [["Ba", "4c", 0, 0.0749, 0.25], ["Mg", "4c", 0, 0.7809, 0.25], ["Mg", "8f", 0, 0.3628, 0.0635]], "relaxed_in": "r²SCAN", "starting_structure": "a calculated one from the Alexandria database"}, "values": {"filled_shells": {"Ba 5p": {"electrons_per_atom": 6.0, "centre_eV": -14.14, "lower_mark_eV": -14.2, "upper_mark_eV": -14.1}}, "states_at_the_fermi_level_per_eV_per_atom": 0.63, "mean_states_per_eV_per_atom_in_ranges_from_the_fermi_level": {"−1.5 to 0 eV": 0.57, "−0.3 to 0 eV": 0.66, "0 to 0.3 eV": 0.65, "0 to 1.5 eV": 0.69}, "shares_at_the_fermi_level_percent": {"Ba 5d": 44, "the rest": 56}, "states_at_the_fermi_level_per_eV_per_atom_of_its_element": {"Ba 5d": 1.11}}, "ground_state": {"method": "r²SCAN", "program": "our DFT code", "energy_above_hull_meV_per_atom": 71, "magnetic_order": "none"}, "notes_on_the_results": {"notes": ["Within 1.5 eV of the Fermi level the density of states, per eV and atom and averaged over about 0.1 eV, is highest (0.97) at +1.25 eV. Within 1.5 eV of the Fermi level it is lowest (0.31) at +0.70 eV.", "The rest of the states lies in shells that aren't named, such as most elements' outer s, or in no orbital, as between the atoms. At the Fermi level it is so large that the named shells are a poor description. Most metals' empty p shells aren't projected on, so their neighbours' counts and shares take in part of that weight.", "The remaining notes are on the crystal's structure and ground state.", "Learned potentials relaxed some other structures of this formula and put them higher, and DFT didn't calculate them, so one may still be lower."]}, "run_times": {"this_property": ["Our DFT code, r²SCAN single point with density of states, 2 runs (8 atoms, 320 k-points, 1,568-point k-mesh for the density of states): 20 to 24 s each on 16 vCPUs (AMD EPYC).", "Of these, the runs added for the analysis of the shells (methods run: r²SCAN) used 6.4 vCPU-minutes.", "Of these, the runs added for the analysis of the Fermi level (methods run: r²SCAN) used 5.3 vCPU-minutes.", "A calculation may also rest on runs that weren't added for it."]}}